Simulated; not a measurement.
{"formula": "Mn4RhS8", "space_group": "C2/m", "property": "electric field gradients and quadrupole couplings", "method": {"name": "r²SCAN", "program": "dft", "known_error": "In our tests on 74 crystals, none a known magnet or with a U, 83 quadrupole couplings lay typically 10% from the measured ones, but small ones can be far off, and in four salts with nearly degenerate d orbitals Fe's Mössbauer splittings were mostly 1.6 to 3 times too large."}, "notes": ["The gradients are for atoms at rest. Vzz is the tensor's principal value of largest size. A coupling is the size of eQVzz/h, for the isotope's tabulated quadrupole moment Q (Stone, IAEA, INDC(NDS)-0833, 2021). A site's number counts its element's sites in the structure's order.", "The remaining notes are on the crystal's structure and ground state.", "r²SCAN can give a metal moments that are too large, or that the real one lacks, and can choose the wrong order."], "caution": "Some of these results are doubtful; see the notes after them.", "values": {"sites": {"Mn1": {"Vzz_1e21_V_per_m2": 2.58, "asymmetry": 0.45, "Vzz_axis": "towards a neighbouring S", "isotope": "55Mn", "quadrupole_coupling_size_MHz": 20.6, "highest_NQR_line_MHz": 5.96}, "Mn2": {"Vzz_1e21_V_per_m2": -1.22, "asymmetry": 0.51, "Vzz_axis": "towards a neighbouring S", "isotope": "55Mn", "quadrupole_coupling_size_MHz": 9.72, "highest_NQR_line_MHz": 2.79}, "Rh": {"Vzz_1e21_V_per_m2": -1.78, "asymmetry": 0.91}, "S1": {"Vzz_1e21_V_per_m2": 5.31, "asymmetry": 0.31, "isotope": "33S", "quadrupole_coupling_size_MHz": 8.91, "highest_NQR_line_MHz": 4.52}, "S2": {"Vzz_1e21_V_per_m2": 3.24, "asymmetry": 0.25, "isotope": "33S", "quadrupole_coupling_size_MHz": 5.43, "highest_NQR_line_MHz": 2.74}, "S3": {"Vzz_1e21_V_per_m2": 4.63, "asymmetry": 0.53, "isotope": "33S", "quadrupole_coupling_size_MHz": 7.77, "highest_NQR_line_MHz": 4.06}}}, "structure": {"cell": {"a": 11.089, "b": 6.833, "c": 7.898, "beta": 130.35}, "sites": [["Mn", "4g", 0, 0.2768, 0], ["Mn", "4i", 0.2747, 0, 0.5166], ["Rh", "2c", 0, 0, 0.5], ["S", "4i", 0.004, 0, 0.8081], ["S", "4i", 0.4604, 0, 0.1851], ["S", "8j", 0.2085, 0.2357, 0.666]], "relaxed_in": "r²SCAN", "starting_structure": "a calculated one from the Alexandria database"}, "ground_state": {"method": "r²SCAN", "program": "dft", "energy_above_hull_meV_per_atom": 44, "magnetic_order": "antiferromagnetic"}, "notes_on_the_results": {"notes": ["By Löwdin's projections, Mn1's d orbitals hold 5.40 electrons, and dxy + dx²−y² − (dxz + dyz)/2 − dz² is −0.01, with z along the axis of Vzz; Mn2's d orbitals hold 5.43 electrons, and dxy + dx²−y² − (dxz + dyz)/2 − dz² is −0.01, with z along the axis of Vzz. These counts move charge from anions to cations, so they compare only between sites with like neighbours, and to about 0.03 electron. A positive imbalance makes Vzz more positive, but uneven p orbitals, which aren't counted, often outweigh it.", "At Rh, S1, S2 and S3, a coarser mesh of k-points may change the gradient by up to a quarter, or by 0.04 × 10²¹ V/m² where it is small.", "The gradients are those of the magnetic state, whose order, uneven filling of the orbitals or slight distortion can give a site a gradient or an asymmetry that the structure's symmetry forbids. Where it makes a site's atoms differ, the largest is given. Vzz runs from +3.78 to +4.63 at S3. An NQR line leaves out the hyperfine field of that order, which would split it.", "Where the asymmetry is near 1, Vzz's sign and axis say little.", "The remaining notes are on the crystal's structure and ground state.", "In its magnetic order, a distortion strains the crystal by up to 0.3% and shifts atoms by up to 0.03 Å, which is averaged out in the structure that is given.", "The ground state's bands, in r²SCAN, touch or overlap only slightly, and that functional can close a real gap."]}, "run_times": {"this_property": ["r²SCAN single point with electric field gradients, 2 runs (26 atoms, spin-polarised): 50 s (120 k-points) and 83 s (224 k-points) on 16 vCPUs (AMD EPYC).", "r²SCAN single point (26 atoms, 216 k-points, spin-polarised): 1.9 min on 16 vCPUs (AMD EPYC).", "Together these used 65 vCPU-minutes."]}}